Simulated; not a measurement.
{"formula": "La3Au2Ge2", "space_group": "C2/m", "property": "Mössbauer parameters", "of": {"nucleus": "197Au"}, "method": {"name": "r²SCAN", "program": "dft", "known_error": "Those of linear gold(I) were 11 to 38% too small, and those of square-planar gold(III) up to 1.9 mm/s off, most of all where the measured one is near zero."}, "notes": ["Spin–orbit coupling is left out, which can move the gradients at and beside Au. In our tests it moved some heavy elements' by next to nothing, and Bi's in Bi₂Se₃ by over half.", "The line was fitted to shifts from −1.47 to +2.45 mm/s, so one outside that range may be further off."], "values": {"sites": {"Au": {"isomer_shift_mm_per_s": null, "quadrupole_splitting_mm_per_s": 3.87, "Vzz_1e21_V_per_m2": 35.7, "asymmetry": 0.36, "Vzz_axis": "at 81° to its shortest bond (to Ge)"}}}, "structure": {"cell": {"a": 11.286, "b": 4.583, "c": 7.571, "beta": 109.08}, "sites": [["La", "2a", 0, 0, 0], ["La", "4i", 0.1737, 0, 0.6423], ["Au", "4i", 0.3221, 0, 0.0742], ["Ge", "4i", 0.4557, 0, 0.6447]], "relaxed_in": "r²SCAN", "starting_structure": "a calculated one from the Alexandria database"}, "ground_state": {"method": "r²SCAN", "program": "dft", "energy_above_hull_meV_per_atom": 56, "magnetic_order": "none"}, "notes_on_the_results": {"notes": ["The parameters are for atoms at rest. Velocities are for the γ ray of 77.3 keV. The splitting has the sign of eQVzz, for the ground level's tabulated quadrupole moment Q of +547 mb (Stone, IAEA, INDC(NDS)-0833, 2021).", "At Au the isomer shift comes out as +5.69 mm/s.", "By Löwdin's projections in the DFT code, Au's d orbitals hold 9.58 electrons, and dxy + dx²−y² − (dxz + dyz)/2 − dz² is −0.02, with z along the axis of Vzz. These counts move charge from anions to cations, so they compare only between sites with like neighbours, and to about 0.03 electron. A positive imbalance makes Vzz more positive, but uneven p orbitals, which aren't counted, often outweigh it.", "The isomer shift is against a source in Pt, from the density at the nucleus by a straight line that is fitted to the measured shifts of 12 sites. It misses those by nearly a fifth of their range, so the shift isn't given as a value."]}, "run_times": {"this_property": ["r²SCAN single point with electric field gradients (7 atoms, 2,304 k-points): 89 s on 16 vCPUs (Intel Xeon).", "r²SCAN single point with electric field gradients on a coarser k-mesh as a check (7 atoms, 972 k-points): 61 s on 4 vCPUs (Intel Xeon).", "r²SCAN single point (7 atoms, 576 k-points): 18 s on 16 vCPUs (AMD EPYC).", "Together these used 33 vCPU-minutes."]}}